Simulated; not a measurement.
{"series": "Capture at the (-1/-2) level of O_C in diamond, alone and with a neighbouring defect", "what_changes": "the neighbour", "about": "These values are gathered from the members' own records, and the series may have further members that aren't given here. A pair of members is compared in the methods that have both. The methods disagree on it if two put it in opposite orders, each by more than any stated margin, and it's otherwise too close to tell if one is within that margin. Signs are counted likewise. A percentage is null where the mean size is within the margin. Agreement between methods doesn't show that they're right.", "quantities": [{"quantity": "the level above the valence band, in eV", "methods_and_checks": ["DFT, in supercells of 120 to 224 sites, with the screened hybrid HSE06, r²SCAN with 1/ε∞ of exact exchange (DD-r²SCAN), the middle-range hybrid HISS and plain r²SCAN. Each has its own band edges and its own curves, along the line between the two charges' minima. A small v is a vacancy. HSE06's levels passed their lab check, missing 55 measured ones, mostly in Si, Ge and GaN, by 0.13 eV on average (10% of the gap), while HISS's and r²SCAN's failed it. HSE06's differences within a host missed by 0.14 eV, nearly their own mean size, its only three in oxides were about 0.4 eV too shallow, and no gate oxide or silicon nitride was checked."], "members": [{"member": "O_C", "note": "Its own record has further notes. It's outside the gap in r²SCAN.", "HSE06": 5.18, "DD-r²SCAN": 5.37, "HISS": 5.71, "r²SCAN": 4.62}, {"member": "O_C–v_C", "note": "Its own record has further notes.", "HSE06": 4.88, "DD-r²SCAN": 5.1, "HISS": 5.44, "r²SCAN": 4.33}, {"member": "Be_C–O_C", "note": "Its own record has further notes.", "HSE06": 4.56, "DD-r²SCAN": 4.78, "HISS": 5.09, "r²SCAN": 4.04}, {"member": "B_C–O_C", "note": "Its own record has further notes. It's outside the gap in r²SCAN.", "HSE06": 4.99, "DD-r²SCAN": 5.21, "HISS": 5.56, "r²SCAN": 4.41}, {"member": "O_C–O_C", "note": "Its own record has further notes. It's outside the gap in r²SCAN.", "HSE06": 4.92, "DD-r²SCAN": 5.12, "HISS": 5.43, "r²SCAN": 4.39}, {"member": "Mg_C–O_C", "note": "Its own record has further notes.", "HSE06": 3.95, "DD-r²SCAN": 4.14, "HISS": 4.43, "r²SCAN": 3.45}, {"member": "Al_C–O_C", "note": "Its own record has further notes.", "HSE06": 4.66, "DD-r²SCAN": 4.62, "HISS": 5.1, "r²SCAN": 3.91}, {"member": "O_C–S_C", "note": "Its own record has further notes. At the charge -1 the O has left its site for the middle of a C–C bond, and the other guest has moved towards the emptied site, so the pair's name fits poorly. At the charge -2 the O has left its site for the middle of a C–C bond, and the other guest has moved towards the emptied site, so the pair's name fits poorly. It's outside the gap in r²SCAN.", "HSE06": 5.18, "DD-r²SCAN": 5.33, "HISS": 5.7, "r²SCAN": 4.54}, {"member": "O_C–Sn_C", "note": "Its own record has further notes. At the charge -1 the O has left its site for the middle of a C–C bond, and the other guest has moved towards the emptied site, so the pair's name fits poorly. At the charge -2 the O has left its site for the middle of a C–C bond, and the other guest has moved towards the emptied site, so the pair's name fits poorly.", "HSE06": 3.27, "DD-r²SCAN": 3.37, "HISS": 3.51, "r²SCAN": 2.85}], "agreement": {"margin": 0.03, "all methods": {"on_each_member's_sign": {"agree": 9, "disagree": 0}, "on_each_pair's_order": {"agree": 32, "disagree": 1, "too_close_to_tell": 3}}, "DD-r²SCAN against HSE06": {"on_each_member's_sign": {"agree": 9, "disagree": 0}, "on_each_pair's_order": {"agree": 33, "disagree": 1, "too_close_to_tell": 2}, "mean_difference": 0.161, "mean_absolute_difference_as_percent_of_the_mean_size": 3.7, "mean_absolute_difference_in_changes_between_members_as_percent_of_their_mean_size": 12.4}, "HISS against HSE06": {"on_each_member's_sign": {"agree": 9, "disagree": 0}, "on_each_pair's_order": {"agree": 33, "disagree": 0, "too_close_to_tell": 3}, "mean_difference": 0.487, "mean_absolute_difference_as_percent_of_the_mean_size": 10.5, "mean_absolute_difference_in_changes_between_members_as_percent_of_their_mean_size": 14.5}, "r²SCAN against HSE06": {"on_each_member's_sign": {"agree": 9, "disagree": 0}, "on_each_pair's_order": {"agree": 33, "disagree": 1, "too_close_to_tell": 2}, "mean_difference": -0.561, "mean_absolute_difference_as_percent_of_the_mean_size": 12.1, "mean_absolute_difference_in_changes_between_members_as_percent_of_their_mean_size": 15.2}}}, {"quantity": "the mean of the two charges' relaxation energies, in eV", "methods_and_checks": ["DFT, in supercells of 120 to 224 sites, with the screened hybrid HSE06, r²SCAN with 1/ε∞ of exact exchange (DD-r²SCAN), the middle-range hybrid HISS and plain r²SCAN. Each has its own band edges and its own curves, along the line between the two charges' minima. A small v is a vacancy. These missed their lab check: 20 in HSE06, mostly in GaN, were too large by 0.17 eV on average (53% of their mean), as an offset and not a factor, though changes within a host were good to 28%."], "members": [{"member": "O_C", "note": "Its own record has further notes.", "HSE06": 0.12, "DD-r²SCAN": 0.17, "HISS": 0.22, "r²SCAN": 0.09}, {"member": "O_C–v_C", "note": "Its own record has further notes.", "DD-r²SCAN": 0.27, "HISS": 0.3, "r²SCAN": 0.14}, {"member": "Be_C–O_C", "note": "Its own record has further notes.", "HSE06": 0.24, "DD-r²SCAN": 0.25}, {"member": "B_C–O_C", "note": "Its own record has further notes. In HSE06 and r²SCAN B_C–O_C(-2) changes its electronic state on the way to the conduction band, probably as its remaining hole hops to the carrier's atom.", "DD-r²SCAN": 0.24, "HISS": 0.3}, {"member": "O_C–O_C", "note": "Its own record has further notes.", "HSE06": 0.19, "DD-r²SCAN": 0.23, "r²SCAN": 0.12}, {"member": "Mg_C–O_C", "note": "Its own record has further notes.", "HSE06": 0.52, "DD-r²SCAN": 0.55, "HISS": 0.6, "r²SCAN": 0.46}, {"member": "Al_C–O_C", "note": "Its own record has further notes. HSE06's and r²SCAN's rest on an extended curve.", "HSE06": 1.55, "DD-r²SCAN": 1.51, "HISS": 1.76, "r²SCAN": 1.32}, {"member": "O_C–S_C", "note": "Its own record has further notes. At the charge -1 the O has left its site for the middle of a C–C bond, and the other guest has moved towards the emptied site, so the pair's name fits poorly. At the charge -2 the O has left its site for the middle of a C–C bond, and the other guest has moved towards the emptied site, so the pair's name fits poorly.", "HSE06": 0.12, "DD-r²SCAN": 0.12, "r²SCAN": 0.09}, {"member": "O_C–Sn_C", "note": "Its own record has further notes. At the charge -1 the O has left its site for the middle of a C–C bond, and the other guest has moved towards the emptied site, so the pair's name fits poorly. At the charge -2 the O has left its site for the middle of a C–C bond, and the other guest has moved towards the emptied site, so the pair's name fits poorly.", "HSE06": 0.07, "DD-r²SCAN": 0.08, "HISS": 0.1, "r²SCAN": 0.06}]}, {"quantity": "the classical barrier to capturing an electron, in eV, where the level is in the gap and the curves give one under 2.5", "methods_and_checks": ["DFT, in supercells of 120 to 224 sites, with the screened hybrid HSE06, r²SCAN with 1/ε∞ of exact exchange (DD-r²SCAN), the middle-range hybrid HISS and plain r²SCAN. Each has its own band edges and its own curves, along the line between the two charges' minima. A small v is a vacancy. These missed their lab check: half of 16 in HSE06 were 0.12 to 2.3 eV where the measured activation energy is under 0.09, so a high one doesn't show that the real capture is slow."], "members": [{"member": "O_C", "note": "Its own record has further notes.", "HSE06": 0.0, "DD-r²SCAN": 0.0, "HISS": 0.01}, {"member": "O_C–v_C", "note": "Its own record has further notes. HSE06's, DD-r²SCAN's and r²SCAN's rest on an extended curve.", "HSE06": 0.03, "DD-r²SCAN": 0.05, "HISS": 0.08, "r²SCAN": 0.03}, {"member": "Be_C–O_C", "note": "Its own record has further notes. HSE06's is not found, as the level stops moving.", "r²SCAN": 0.04}, {"member": "B_C–O_C", "note": "Its own record has further notes. HSE06's and HISS's rest on an extended curve. In HSE06 B_C–O_C(-2) changes its electronic state on the way to the conduction band, probably as its remaining hole hops to the carrier's atom.", "HSE06": 0.03, "HISS": 0.03}, {"member": "O_C–O_C", "note": "Its own record has further notes.", "HSE06": 0.03, "DD-r²SCAN": 0.07}, {"member": "Mg_C–O_C", "note": "Its own record has further notes. HSE06's is not found, as the level stops moving."}, {"member": "Al_C–O_C", "note": "Its own record has further notes."}, {"member": "O_C–S_C", "note": "Its own record has further notes. At the charge -1 the O has left its site for the middle of a C–C bond, and the other guest has moved towards the emptied site, so the pair's name fits poorly. At the charge -2 the O has left its site for the middle of a C–C bond, and the other guest has moved towards the emptied site, so the pair's name fits poorly.", "HSE06": 0.0, "DD-r²SCAN": 0.04, "HISS": 0.04}, {"member": "O_C–Sn_C", "note": "Its own record has further notes. At the charge -1 the O has left its site for the middle of a C–C bond, and the other guest has moved towards the emptied site, so the pair's name fits poorly. At the charge -2 the O has left its site for the middle of a C–C bond, and the other guest has moved towards the emptied site, so the pair's name fits poorly. HSE06's is over 2.5."}]}]}